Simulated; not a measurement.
{"formula": "Na3BeAlSi2O8", "space_group": "P2_12_12", "property": "shifts of the vibrations at Γ with pressure", "method": {"name": "harmonic modes at Γ, from force constants by perturbation theory in r²SCAN, in cells with 2% less and more volume, with the shape and atoms relaxed", "program": "The DFT code, with our own scripts for the modes and their slopes", "known_error": "In our tests on 14 insulators without moments, half of 62 measured slopes, all under 10 cm⁻¹ per GPa, were met within 0.4, and nine in ten within 1.1."}, "notes": ["A Grüneisen parameter is −d ln ν/d ln V, and a slope is that times the frequency over the bulk modulus, both at zero pressure and 0 K.", "In our tests, two codes' Grüneisen parameters differed by up to 0.15 for lines above 170 cm⁻¹, and mostly by up to 0.4 for those from 90 to 150, and none under 90 was compared. For a line near 90 cm⁻¹ that pressure softens fast, they were −5.9 and −4.4.", "Polar modes are taken at their transverse frequencies.", "The remaining notes are on the crystal's structure and ground state.", "The gap in r²SCAN is typically 20 to 30% too narrow, by our tests."], "structure": {"cell": {"a": 6.843, "b": 7.173, "c": 7.282}, "sites": [["Na", "2a", 0, 0, 0.0332], ["Na", "4c", 0.2488, 0.213, 0.6765], ["Be", "2a", 0, 0, 0.4319], ["Al", "2b", 0, 0.5, 0.9648], ["Si", "4c", 0.2359, 0.8025, 0.7402], ["O", "4c", 0.0438, 0.6975, 0.8291], ["O", "4c", 0.0822, 0.1638, 0.2928], ["O", "4c", 0.174, 0.914, 0.5573], ["O", "4c", 0.2036, 0.4607, 0.1048]], "relaxed_in": "r²SCAN", "starting_structure": "a calculated one from the Materials Project"}, "values": {"highest_mode_slope_cm-1_per_GPa": 5.0, "highest_mode_gruneisen_parameter": 0.36, "least_gruneisen_parameter_of_modes_from_50_cm-1": -0.5, "modes": [{"frequency_cm-1": 99, "symmetry": "B2", "allowed_in": "Raman and infrared", "gruneisen_parameter": 0.7, "slope_cm-1_per_GPa": 0.8, "kinetic_energy_and_motion": "O 53%, Na 35%"}, {"frequency_cm-1": 99, "symmetry": "B3", "allowed_in": "Raman and infrared", "gruneisen_parameter": -0.5, "slope_cm-1_per_GPa": -0.6, "kinetic_energy_and_motion": "Na 64%, O 33%"}, {"frequency_cm-1": 109, "symmetry": "B3", "allowed_in": "Raman and infrared", "gruneisen_parameter": 0.4, "slope_cm-1_per_GPa": 0.5, "kinetic_energy_and_motion": "O 82%"}, {"frequency_cm-1": 114, "symmetry": "A", "allowed_in": "Raman", "gruneisen_parameter": 3.0, "slope_cm-1_per_GPa": 4.2, "kinetic_energy_and_motion": "O 67%"}, {"frequency_cm-1": 116, "symmetry": "B1", "allowed_in": "Raman and infrared", "gruneisen_parameter": 0.3, "slope_cm-1_per_GPa": 0.5, "kinetic_energy_and_motion": "Na 54%, O 36%"}, {"frequency_cm-1": 118, "symmetry": "B2", "allowed_in": "Raman and infrared", "gruneisen_parameter": 0.5, "slope_cm-1_per_GPa": 0.7, "kinetic_energy_and_motion": "O 52%, Na 35%"}, {"frequency_cm-1": 137, "symmetry": "A", "allowed_in": "Raman", "gruneisen_parameter": 3.6, "slope_cm-1_per_GPa": 6.2, "kinetic_energy_and_motion": "Na 89%"}, {"frequency_cm-1": 139, "symmetry": "B2", "allowed_in": "Raman and infrared", "gruneisen_parameter": 0.9, "slope_cm-1_per_GPa": 1.7, "kinetic_energy_and_motion": "O 53%, Na 35%"}, {"frequency_cm-1": 145, "symmetry": "B3", "allowed_in": "Raman and infrared", "gruneisen_parameter": 0.8, "slope_cm-1_per_GPa": 1.4, "kinetic_energy_and_motion": "Na 49%, O 36%"}, {"frequency_cm-1": 152, "symmetry": "B2", "allowed_in": "Raman and infrared", "gruneisen_parameter": 4.6, "slope_cm-1_per_GPa": 8.8, "kinetic_energy_and_motion": "Na 73%, O 20%"}, {"frequency_cm-1": 169, "symmetry": "B3", "allowed_in": "Raman and infrared", "gruneisen_parameter": 1.4, "slope_cm-1_per_GPa": 2.9, "kinetic_energy_and_motion": "Na 91%"}, {"frequency_cm-1": 172, "symmetry": "A", "allowed_in": "Raman", "gruneisen_parameter": 2.01, "slope_cm-1_per_GPa": 4.3, "kinetic_energy_and_motion": "Na 89%"}, {"frequency_cm-1": 174, "symmetry": "B1", "allowed_in": "Raman and infrared", "gruneisen_parameter": 0.87, "slope_cm-1_per_GPa": 1.9, "kinetic_energy_and_motion": "Na 79%"}, {"frequency_cm-1": 181, "symmetry": "B2", "allowed_in": "Raman and infrared", "gruneisen_parameter": 1.04, "slope_cm-1_per_GPa": 2.3, "kinetic_energy_and_motion": "Na 70%, O 22%"}, {"frequency_cm-1": 186, "symmetry": "B3", "allowed_in": "Raman and infrared", "gruneisen_parameter": 4.2, "slope_cm-1_per_GPa": 9.8, "kinetic_energy_and_motion": "Na 43%, O 42%"}, {"frequency_cm-1": 191, "symmetry": "B2", "allowed_in": "Raman and infrared", "gruneisen_parameter": 2.15, "slope_cm-1_per_GPa": 5.1, "kinetic_energy_and_motion": "Na 74%, O 21%"}, {"frequency_cm-1": 203, "symmetry": "B3", "allowed_in": "Raman and infrared", "gruneisen_parameter": 1.93, "slope_cm-1_per_GPa": 4.9, "kinetic_energy_and_motion": "Na 58%, O 34%"}, {"frequency_cm-1": 205, "symmetry": "B1", "allowed_in": "Raman and infrared", "gruneisen_parameter": 3.55, "slope_cm-1_per_GPa": 9.1, "kinetic_energy_and_motion": "Na 52%, O 42%"}, {"frequency_cm-1": 208, "symmetry": "A", "allowed_in": "Raman", "gruneisen_parameter": 0.85, "slope_cm-1_per_GPa": 2.2, "kinetic_energy_and_motion": "Na 56%, O 31%"}, {"frequency_cm-1": 214, "symmetry": "B1", "allowed_in": "Raman and infrared", "gruneisen_parameter": 1.62, "slope_cm-1_per_GPa": 4.3, "kinetic_energy_and_motion": "O 46%, Na 43%"}, {"frequency_cm-1": 222, "symmetry": "A", "allowed_in": "Raman", "gruneisen_parameter": 1.42, "slope_cm-1_per_GPa": 3.9, "kinetic_energy_and_motion": "Na 87%"}, {"frequency_cm-1": 225, "symmetry": "B3", "allowed_in": "Raman and infrared", "gruneisen_parameter": 1.71, "slope_cm-1_per_GPa": 4.8, "kinetic_energy_and_motion": "Na 42%, O 39%"}, {"frequency_cm-1": 238, "symmetry": "B1", "allowed_in": "Raman and infrared", "gruneisen_parameter": 0.66, "slope_cm-1_per_GPa": 2.0, "kinetic_energy_and_motion": "O 54%, Na 39%"}, {"frequency_cm-1": 242, "symmetry": "B2", "allowed_in": "Raman and infrared", "gruneisen_parameter": 1.69, "slope_cm-1_per_GPa": 5.1, "kinetic_energy_and_motion": "O 50%, Na 46%"}, {"frequency_cm-1": 243, "symmetry": "A", "allowed_in": "Raman", "gruneisen_parameter": 1.46, "slope_cm-1_per_GPa": 4.4, "kinetic_energy_and_motion": "O 74%"}, {"frequency_cm-1": 257, "symmetry": "B3", "allowed_in": "Raman and infrared", "gruneisen_parameter": 1.55, "slope_cm-1_per_GPa": 5.0, "kinetic_energy_and_motion": "Na 56%, O 36%"}, {"frequency_cm-1": 266, "symmetry": "B1", "allowed_in": "Raman and infrared", "gruneisen_parameter": 2.0, "slope_cm-1_per_GPa": 6.7, "kinetic_energy_and_motion": "Na 52%, O 40%"}, {"frequency_cm-1": 270, "symmetry": "A", "allowed_in": "Raman", "gruneisen_parameter": 1.53, "slope_cm-1_per_GPa": 5.2, "kinetic_energy_and_motion": "O 46%, Na 22%, Al 17%"}, {"frequency_cm-1": 274, "symmetry": "B2", "allowed_in": "Raman and infrared", "gruneisen_parameter": 2.45, "slope_cm-1_per_GPa": 8.4, "kinetic_energy_and_motion": "Na 61%, O 28%"}, {"frequency_cm-1": 288, "symmetry": "B1", "allowed_in": "Raman and infrared", "gruneisen_parameter": 1.77, "slope_cm-1_per_GPa": 6.4, "kinetic_energy_and_motion": "O 67%, Na 21%"}, {"frequency_cm-1": 295, "symmetry": "B2", "allowed_in": "Raman and infrared", "gruneisen_parameter": 1.32, "slope_cm-1_per_GPa": 4.8, "kinetic_energy_and_motion": "O 58%, Si 24%"}, {"frequency_cm-1": 299, "symmetry": "B3", "allowed_in": "Raman and infrared", "gruneisen_parameter": 1.27, "slope_cm-1_per_GPa": 4.7, "kinetic_energy_and_motion": "O 66%, Na 19%"}, {"frequency_cm-1": 299, "symmetry": "A", "allowed_in": "Raman", "gruneisen_parameter": 0.61, "slope_cm-1_per_GPa": 2.3, "kinetic_energy_and_motion": "O 68%, Si 24%"}, {"frequency_cm-1": 306, "symmetry": "B3", "allowed_in": "Raman and infrared", "gruneisen_parameter": 2.39, "slope_cm-1_per_GPa": 9.1, "kinetic_energy_and_motion": "O 53%, Na 33%"}, {"frequency_cm-1": 320, "symmetry": "A", "allowed_in": "Raman", "gruneisen_parameter": 1.15, "slope_cm-1_per_GPa": 4.6, "kinetic_energy_and_motion": "O 82%, Si 15%"}, {"frequency_cm-1": 320, "symmetry": "B1", "allowed_in": "Raman and infrared", "gruneisen_parameter": 1.33, "slope_cm-1_per_GPa": 5.3, "kinetic_energy_and_motion": "O 64%, Na 26%"}, {"frequency_cm-1": 332, "symmetry": "B2", "allowed_in": "Raman and infrared", "gruneisen_parameter": 1.41, "slope_cm-1_per_GPa": 5.9, "kinetic_energy_and_motion": "O 56%, Na 20%, Al 18%"}, {"frequency_cm-1": 349, "symmetry": "B3", "allowed_in": "Raman and infrared", "gruneisen_parameter": 0.74, "slope_cm-1_per_GPa": 3.2, "kinetic_energy_and_motion": "O 64%, Al 26%"}, {"frequency_cm-1": 350, "symmetry": "A", "allowed_in": "Raman", "gruneisen_parameter": 1.18, "slope_cm-1_per_GPa": 5.1, "kinetic_energy_and_motion": "O 58%, Na 20%"}, {"frequency_cm-1": 351, "symmetry": "B1", "allowed_in": "Raman and infrared", "gruneisen_parameter": 1.22, "slope_cm-1_per_GPa": 5.3, "kinetic_energy_and_motion": "O 70%, Si 23%"}, {"frequency_cm-1": 357, "symmetry": "B2", "allowed_in": "Raman and infrared", "gruneisen_parameter": 0.87, "slope_cm-1_per_GPa": 3.9, "kinetic_energy_and_motion": "O 86%"}, {"frequency_cm-1": 375, "symmetry": "B3", "allowed_in": "Raman and infrared", "gruneisen_parameter": 0.38, "slope_cm-1_per_GPa": 1.8, "kinetic_energy_and_motion": "O 68%, Si 18%"}, {"frequency_cm-1": 379, "symmetry": "B2", "allowed_in": "Raman and infrared", "gruneisen_parameter": 0.82, "slope_cm-1_per_GPa": 3.9, "kinetic_energy_and_motion": "O 72%, Al 16%"}, {"frequency_cm-1": 393, "symmetry": "B2", "allowed_in": "Raman and infrared", "gruneisen_parameter": 0.71, "slope_cm-1_per_GPa": 3.5, "kinetic_energy_and_motion": "O 59%, Al 22%"}, {"frequency_cm-1": 393, "symmetry": "A", "allowed_in": "Raman", "gruneisen_parameter": 1.09, "slope_cm-1_per_GPa": 5.4, "kinetic_energy_and_motion": "O 81%"}, {"frequency_cm-1": 409, "symmetry": "B1", "allowed_in": "Raman and infrared", "gruneisen_parameter": 0.55, "slope_cm-1_per_GPa": 2.8, "kinetic_energy_and_motion": "O 93%"}, {"frequency_cm-1": 412, "symmetry": "A", "allowed_in": "Raman", "gruneisen_parameter": 0.59, "slope_cm-1_per_GPa": 3.0, "kinetic_energy_and_motion": "O 92%"}, {"frequency_cm-1": 418, "symmetry": "B3", "allowed_in": "Raman and infrared", "gruneisen_parameter": 0.66, "slope_cm-1_per_GPa": 3.4, "kinetic_energy_and_motion": "O 67%"}, {"frequency_cm-1": 441, "symmetry": "B2", "allowed_in": "Raman and infrared", "gruneisen_parameter": 0.56, "slope_cm-1_per_GPa": 3.1, "kinetic_energy_and_motion": "O 74%, Si 16%"}, {"frequency_cm-1": 441, "symmetry": "B3", "allowed_in": "Raman and infrared", "gruneisen_parameter": 0.77, "slope_cm-1_per_GPa": 4.2, "kinetic_energy_and_motion": "O 73%, Si 16%"}, {"frequency_cm-1": 454, "symmetry": "B1", "allowed_in": "Raman and infrared", "gruneisen_parameter": 0.84, "slope_cm-1_per_GPa": 4.8, "kinetic_energy_and_motion": "O 79%"}, {"frequency_cm-1": 467, "symmetry": "A", "allowed_in": "Raman", "gruneisen_parameter": 0.53, "slope_cm-1_per_GPa": 3.1, "kinetic_energy_and_motion": "O 76%"}, {"frequency_cm-1": 472, "symmetry": "A", "allowed_in": "Raman", "gruneisen_parameter": 0.9, "slope_cm-1_per_GPa": 5.3, "kinetic_energy_and_motion": "O 87%"}, {"frequency_cm-1": 487, "symmetry": "B1", "allowed_in": "Raman and infrared", "gruneisen_parameter": 0.72, "slope_cm-1_per_GPa": 4.3, "kinetic_energy_and_motion": "O 71%, Al 20%"}, {"frequency_cm-1": 510, "symmetry": "B2", "allowed_in": "Raman and infrared", "gruneisen_parameter": 0.36, "slope_cm-1_per_GPa": 2.3, "kinetic_energy_and_motion": "O 67%, Si 23%"}, {"frequency_cm-1": 525, "symmetry": "B3", "allowed_in": "Raman and infrared", "gruneisen_parameter": 0.38, "slope_cm-1_per_GPa": 2.5, "kinetic_energy_and_motion": "O 72%, Si 18%"}, {"frequency_cm-1": 550, "symmetry": "B1", "allowed_in": "Raman and infrared", "gruneisen_parameter": 0.34, "slope_cm-1_per_GPa": 2.3, "kinetic_energy_and_motion": "O 58%, Si 37%"}, {"frequency_cm-1": 571, "symmetry": "B1", "allowed_in": "Raman and infrared", "gruneisen_parameter": 0.48, "slope_cm-1_per_GPa": 3.4, "kinetic_energy_and_motion": "O 59%, Si 39%"}, {"frequency_cm-1": 598, "symmetry": "B2", "allowed_in": "Raman and infrared", "gruneisen_parameter": 0.52, "slope_cm-1_per_GPa": 3.9, "kinetic_energy_and_motion": "O 32%, Be 32%, Al 28%"}, {"frequency_cm-1": 609, "symmetry": "A", "allowed_in": "Raman", "gruneisen_parameter": 0.56, "slope_cm-1_per_GPa": 4.3, "kinetic_energy_and_motion": "O 66%, Si 32%"}, {"frequency_cm-1": 617, "symmetry": "B3", "allowed_in": "Raman and infrared", "gruneisen_parameter": 0.69, "slope_cm-1_per_GPa": 5.3, "kinetic_energy_and_motion": "O 37%, Al 29%, Be 25%"}, {"frequency_cm-1": 643, "symmetry": "B1", "allowed_in": "Raman and infrared", "gruneisen_parameter": 0.61, "slope_cm-1_per_GPa": 4.9, "kinetic_energy_and_motion": "O 52%, Be 21%"}, {"frequency_cm-1": 677, "symmetry": "B3", "allowed_in": "Raman and infrared", "gruneisen_parameter": 0.65, "slope_cm-1_per_GPa": 5.5, "kinetic_energy_and_motion": "Al 30%, Si 26%, O 23%"}, {"frequency_cm-1": 682, "symmetry": "A", "allowed_in": "Raman", "gruneisen_parameter": 0.61, "slope_cm-1_per_GPa": 5.2, "kinetic_energy_and_motion": "Al 39%, Si 33%, O 25%"}, {"frequency_cm-1": 694, "symmetry": "B2", "allowed_in": "Raman and infrared", "gruneisen_parameter": 0.69, "slope_cm-1_per_GPa": 6.0, "kinetic_energy_and_motion": "Al 39%, O 30%, Si 26%"}, {"frequency_cm-1": 727, "symmetry": "B2", "allowed_in": "Raman and infrared", "gruneisen_parameter": 0.77, "slope_cm-1_per_GPa": 7.0, "kinetic_energy_and_motion": "Be 55%, O 24%; stretches Be–O"}, {"frequency_cm-1": 730, "symmetry": "B3", "allowed_in": "Raman and infrared", "gruneisen_parameter": 0.72, "slope_cm-1_per_GPa": 6.6, "kinetic_energy_and_motion": "Be 37%, O 30%, Al 18%"}, {"frequency_cm-1": 731, "symmetry": "B1", "allowed_in": "Raman and infrared", "gruneisen_parameter": 0.8, "slope_cm-1_per_GPa": 7.3, "kinetic_energy_and_motion": "Be 55%, O 22%; stretches Be–O"}, {"frequency_cm-1": 744, "symmetry": "A", "allowed_in": "Raman", "gruneisen_parameter": 0.86, "slope_cm-1_per_GPa": 8.0, "kinetic_energy_and_motion": "Be 70%, O 22%; stretches Be–O"}, {"frequency_cm-1": 748, "symmetry": "B3", "allowed_in": "Raman and infrared", "gruneisen_parameter": 0.93, "slope_cm-1_per_GPa": 8.7, "kinetic_energy_and_motion": "Be 70%, O 17%; stretches Be–O"}, {"frequency_cm-1": 756, "symmetry": "B2", "allowed_in": "Raman and infrared", "gruneisen_parameter": 0.93, "slope_cm-1_per_GPa": 8.8, "kinetic_energy_and_motion": "Be 62%, O 20%; stretches Be–O"}, {"frequency_cm-1": 901, "symmetry": "A", "allowed_in": "Raman", "gruneisen_parameter": 0.5, "slope_cm-1_per_GPa": 5.7, "kinetic_energy_and_motion": "O 72%, Si 23%; stretches Si–O"}, {"frequency_cm-1": 904, "symmetry": "B3", "allowed_in": "Raman and infrared", "gruneisen_parameter": 0.5, "slope_cm-1_per_GPa": 5.7, "kinetic_energy_and_motion": "O 73%, Si 23%; stretches Si–O"}, {"frequency_cm-1": 908, "symmetry": "B2", "allowed_in": "Raman and infrared", "gruneisen_parameter": 0.5, "slope_cm-1_per_GPa": 5.6, "kinetic_energy_and_motion": "O 73%, Si 24%; stretches Si–O"}, {"frequency_cm-1": 945, "symmetry": "B2", "allowed_in": "Raman and infrared", "gruneisen_parameter": 0.5, "slope_cm-1_per_GPa": 5.9, "kinetic_energy_and_motion": "O 64%, Si 35%; stretches Si–O"}, {"frequency_cm-1": 947, "symmetry": "B1", "allowed_in": "Raman and infrared", "gruneisen_parameter": 0.46, "slope_cm-1_per_GPa": 5.5, "kinetic_energy_and_motion": "O 68%, Si 30%; stretches Si–O"}, {"frequency_cm-1": 949, "symmetry": "B3", "allowed_in": "Raman and infrared", "gruneisen_parameter": 0.48, "slope_cm-1_per_GPa": 5.7, "kinetic_energy_and_motion": "O 67%, Si 31%; stretches Si–O"}, {"frequency_cm-1": 955, "symmetry": "A", "allowed_in": "Raman", "gruneisen_parameter": 0.33, "slope_cm-1_per_GPa": 4.0, "kinetic_energy_and_motion": "O 99%; stretches Si–O"}, {"frequency_cm-1": 964, "symmetry": "B3", "allowed_in": "Raman and infrared", "gruneisen_parameter": 0.45, "slope_cm-1_per_GPa": 5.4, "kinetic_energy_and_motion": "O 67%, Si 27%; stretches Si–O"}, {"frequency_cm-1": 978, "symmetry": "B2", "allowed_in": "Raman and infrared", "gruneisen_parameter": 0.45, "slope_cm-1_per_GPa": 5.5, "kinetic_energy_and_motion": "O 78%; stretches Si–O"}, {"frequency_cm-1": 992, "symmetry": "B1", "allowed_in": "Raman and infrared", "gruneisen_parameter": 0.41, "slope_cm-1_per_GPa": 5.1, "kinetic_energy_and_motion": "O 82%; stretches Si–O and Be–O"}, {"frequency_cm-1": 993, "symmetry": "A", "allowed_in": "Raman", "gruneisen_parameter": 0.47, "slope_cm-1_per_GPa": 5.9, "kinetic_energy_and_motion": "O 59%, Si 41%; stretches Si–O"}, {"frequency_cm-1": 995, "symmetry": "B2", "allowed_in": "Raman and infrared", "gruneisen_parameter": 0.5, "slope_cm-1_per_GPa": 6.2, "kinetic_energy_and_motion": "O 64%, Si 34%; stretches Si–O"}, {"frequency_cm-1": 998, "symmetry": "B1", "allowed_in": "Raman and infrared", "gruneisen_parameter": 0.38, "slope_cm-1_per_GPa": 4.8, "kinetic_energy_and_motion": "O 72%, Si 27%; stretches Si–O"}, {"frequency_cm-1": 999, "symmetry": "B3", "allowed_in": "Raman and infrared", "gruneisen_parameter": 0.48, "slope_cm-1_per_GPa": 6.0, "kinetic_energy_and_motion": "O 74%, Si 16%; stretches Si–O"}, {"frequency_cm-1": 1051, "symmetry": "A", "allowed_in": "Raman", "gruneisen_parameter": 0.33, "slope_cm-1_per_GPa": 4.4, "kinetic_energy_and_motion": "O 69%, Si 31%; stretches Si–O"}, {"frequency_cm-1": 1098, "symmetry": "B1", "allowed_in": "Raman and infrared", "gruneisen_parameter": 0.36, "slope_cm-1_per_GPa": 5.0, "kinetic_energy_and_motion": "O 64%, Si 35%; stretches Si–O"}], "bulk_modulus_GPa": 80, "percent_change_of_axes_for_1_percent_of_volume": {"a": 0.32, "b": 0.33, "c": 0.35}}, "ground_state": {"method": "r²SCAN", "program": "dft", "energy_above_hull_meV_per_atom": 0, "magnetic_order": "none"}, "notes_on_the_results": {"notes": ["A separate calculation of its harmonic spectrum, by frozen waves, found no imaginary mode at its own wavevectors."]}, "run_times": {"this_property": ["r²SCAN relaxation in a fixed cell, 8 runs (30 atoms, 120 k-points): from 20 s (2 steps) to 39 s (5 steps) on 16 vCPUs (AMD EPYC), summing to 3.9 min.", "r²SCAN DFPT Γ-point phonons with their ground state, 3 runs (30 atoms, 36 k-points): 1.9 to 2.2 min each on 16 vCPUs (Intel Xeon), summing to 6.2 min.", "Together these used 2.7 vCPU-hours."]}}